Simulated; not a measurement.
{"formula": "ZrGeTeSe3", "space_group": "Cmc2_1", "property": "relaxed structure and formation energy", "method": {"name": "r²SCAN+rVV10", "program": "dft", "known_error": "On layered crystals in our tests, it missed measured formation enthalpies by 0.08 eV per atom and volumes by 1.9% on average. Its competing phases and elements may have used any of our builds. Put on one zero, their energies agreed within 0.13 meV per atom in nine of ten, but about one magnetic run in fifty ended in another state."}, "notes": ["A learned potential took the relaxation's first steps, and DFT finished it. No distortion of lower symmetry was looked for, except any that an order of spins or orbitals brings, so the crystal may be unstable against one.", "The values with spin–orbit coupling rest on a further run, with no atom moved. All the others leave it out.", "The hull is built from a list of measured and predicted phases of these elements, in the same method. Most of those were relaxed by a learned potential and then loosely by DFT, which in a few left the potential's cell as it was.", "In our tests the cohesive energies of 22 transition metals missed by 0.4 eV per atom on average, and a compound carries its elements' errors in proportion.", "A label such as Se1 counts that element's sites, in the structure's order.", "Our list of phases has no other structure of this formula, so none was compared.", "Without spin–orbit coupling, a narrow gap in r²SCAN+rVV10 of a compound of Sb, Te, Hg or Tl can be too wide as well as too narrow.", "With spin–orbit coupling a gap in r²SCAN+rVV10 is usually too narrow, so it needn't be nearer the real one than the gap without."], "caution": "Some of these results are doubtful; see the notes after them.", "structure": {"cell": {"a": 3.798, "b": 15.056, "c": 10.864}, "sites": [["Zr", "4a", 0, 0.153, 0], ["Ge", "4a", 0, 0.2762, 0.1999], ["Te", "4a", 0, 0.2068, 0.4258], ["Se", "4a", 0, 0.1201, 0.7392], ["Se", "4a", 0, 0.4048, 0.6669], ["Se", "4a", 0, 0.4771, 0.4744]], "relaxed_in": "r²SCAN+rVV10", "before_relaxation": {"source": "a calculated one from the Open Quantum Materials Database", "space_group": "Cmc2_1", "cell": {"a": 3.82, "b": 15.895, "c": 10.964}, "sites": [["Zr", "4a", 0, 0.1567, 0], ["Ge", "4a", 0, 0.2741, 0.2012], ["Te", "4a", 0, 0.209, 0.4294], ["Se", "4a", 0, 0.1255, 0.7409], ["Se", "4a", 0, 0.3987, 0.6669], ["Se", "4a", 0, 0.4675, 0.4739]]}}, "values": {"formation_energy_eV_per_atom": -0.801, "energy_above_hull_meV_per_atom": 71, "cohesive_energy_eV_per_atom": 4.24, "band_gap_eV": 0.61, "gap_is_direct": false, "least_direct_gap_eV": 0.65, "density_g_per_cm3": 5.65, "volume_Å3_per_atom": 25.88, "magnetic_order": "none", "formation_energy_with_spin_orbit_eV_per_atom": -0.798, "band_gap_with_spin_orbit_eV": 0.5, "least_direct_gap_with_spin_orbit_eV": 0.56, "dimensions_of_bonding": 2, "is_polar": true, "nearest_neighbours_Å": {"Se–Se": 2.36, "Ge–Se": 2.5, "Ge–Te": 2.67, "Zr–Se": 2.74}, "neighbours": {"Zr": "5 Se (2 at 2.74, 2 at 2.77 and 1 at 2.88 Å), 1 Ge at 2.85 Å and 2 Te at 2.95 Å", "Ge": "2 Se at 2.50 Å, 1 Te at 2.67 Å and 1 Zr at 2.85 Å [GeSe₂Te, with angles of 95 and 99°]", "Te": "1 Ge at 2.67 Å and 2 Zr at 2.95 Å", "Se1": "2 Ge at 2.50 Å (99° apart) and 1 Zr at 2.88 Å", "Se2": "1 Se at 2.36 Å and 2 Zr at 2.77 Å", "Se3": "1 Se at 2.36 Å and 2 Zr at 2.74 Å"}, "shortest_distances_of_other_pairs_Å": {"Zr–Zr": 3.8, "Ge–Ge": 3.8}, "lowest_mixture_of_other_formulas": [{"formula": "ZrSe2", "space_group": "P-3m1", "share_of_atoms": 0.5, "formation_energy_eV_per_atom": -1.57, "structure_is_from": "the Materials Project"}, {"formula": "GeSe2", "space_group": "I-42d", "share_of_atoms": 0.25, "formation_energy_eV_per_atom": -0.301, "structure_is_from": "the Materials Project"}, {"formula": "GeTe", "space_group": "R-3m", "share_of_atoms": 0.167, "formation_energy_eV_per_atom": -0.069, "structure_is_from": "Alexandria"}, {"formula": "Te", "share_of_atoms": 0.083}], "energy_above_that_mixture_meV_per_atom": 71}, "notes_on_the_results": {"notes": ["With a gap as narrow as this crystal's, r²SCAN+rVV10 can put the wrong valley lowest, as it does in Ge.", "Through its 2 Te and 5 Se, Zr shares faces with 2 Zr, and edges with 2 Ge. Through its 1 Te and 2 Se, Ge shares edges with 2 Zr, and corners with 2 Ge (Ge–Se–Ge 99°).", "The strongest bonds, judged by their lengths, form layers, and the shortest contact between those is Se–Se at 3.78 Å.", "The formation energy is relative to ω-Zr (lower in r²SCAN+rVV10 than its usual form), diamond Ge, trigonal Te and trigonal Se.", "No moments survive from a start with parallel spins.", "The band gap is indirect, from a point near k = (0.04, 1, 0) to a point near k = (0, 0, 0.42). The least direct gap lies at the zone-boundary point k = (0, 1, 0). Here k is in the reciprocal axes of the conventional cell."]}, "run_times": {"relaxation_and_ground_state": ["The learned potential PET-MAD, first guess at the structure, which DFT may not use (12 atoms): 12 s on 4 vCPUs (Intel Xeon).", "r²SCAN+rVV10 single point, 3 runs (12 atoms): from 8 s (40 k-points) to 30 s (48 k-points, spin-polarised) on 4 vCPUs, summing to 59 s.", "r²SCAN+rVV10 relaxation, 2 runs (12 atoms): 13 s (81 k-points, 8 steps) and 17 s (144 k-points, 2 steps) on 16 vCPUs.", "r²SCAN+rVV10 single point with band energies (12 atoms, 80 k-points, bands at 100 k-points): 34 s on 16 vCPUs (Intel Xeon).", "r²SCAN+rVV10 single point with band energies, 2 runs (12 atoms, 80 k-points): 15 s (bands at 12 k-points) and 17 s (bands at 17 k-points) on 4 vCPUs (AMD EPYC).", "r²SCAN+rVV10+SOC single point with band energies, 2 runs (12 atoms, 40 k-points): 28 s (with a search for the band edges over many further k-points) and 33 s (bands at 10 k-points) on 16 vCPUs (Intel Xeon).", "Together these used 40 vCPU-minutes."]}}